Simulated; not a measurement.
{"formula": "Ag4Au5Sn", "space_group": "P4/mmm", "property": "electric field gradients and quadrupole couplings", "method": {"name": "r²SCAN", "program": "dft", "known_error": "These runs use's own PAW data, which differ from the ground state's."}, "notes": ["The gradients are for atoms at rest. Vzz is the tensor's principal value of largest size. A coupling is the size of eQVzz/h, for the isotope's tabulated quadrupole moment Q (Stone, IAEA, INDC(NDS)-0833, 2021). A site's number counts its element's sites in the structure's order.", "Spin–orbit coupling is left out, which can move the gradients at and beside Au and Sn. In our tests it moved some heavy elements' by next to nothing, and Bi's in Bi₂Se₃ by over half."], "caution": "Some of these results are doubtful; see the notes after them.", "structure": {"cell": {"a": 3.552, "c": 14.538}, "sites": [["Ag", "2g", 0, 0, 0.098], ["Ag", "2g", 0, 0, 0.2934], ["Au", "1c", 0.5, 0.5, 0], ["Au", "2h", 0.5, 0.5, 0.195], ["Au", "2h", 0.5, 0.5, 0.3922], ["Sn", "1b", 0, 0, 0.5]], "relaxed_in": "r²SCAN", "starting_structure": "a calculated one from the Alexandria database"}, "values": {"sites": {"Ag1": {"Vzz_1e21_V_per_m2": 1.16, "asymmetry": 0.0}, "Ag2": {"Vzz_1e21_V_per_m2": 1.44, "asymmetry": 0.0}, "Au1": {"Vzz_1e21_V_per_m2": -12.8, "asymmetry": 0.0, "Vzz_axis": "along c (towards a neighbouring Au)", "isotope": "197Au", "quadrupole_coupling_size_MHz": 170, "highest_NQR_line_MHz": 84.9}, "Au2": {"Vzz_1e21_V_per_m2": -10.8, "asymmetry": 0.0, "Vzz_axis": "along c (towards a neighbouring Au)", "isotope": "197Au", "quadrupole_coupling_size_MHz": 143, "highest_NQR_line_MHz": 71.7}, "Au3": {"Vzz_1e21_V_per_m2": -10.4, "asymmetry": 0.0, "Vzz_axis": "along c (towards a neighbouring Au)", "isotope": "197Au", "quadrupole_coupling_size_MHz": 138, "highest_NQR_line_MHz": 68.9}, "Sn": {"Vzz_1e21_V_per_m2": -6.96, "asymmetry": 0.0}}}, "ground_state": {"method": "r²SCAN", "program": "dft", "energy_above_hull_meV_per_atom": 58, "magnetic_order": "none"}, "notes_on_the_results": {"notes": ["At Au3, a coarser mesh of k-points changes the gradient by 6%.", "By Löwdin's projections in the DFT code, Au1's d orbitals hold 9.81 electrons, and dxy + dx²−y² − (dxz + dyz)/2 − dz² is +0.03, with z along the axis of Vzz; Au2's d orbitals hold 9.80 electrons, and dxy + dx²−y² − (dxz + dyz)/2 − dz² is +0.03, with z along the axis of Vzz; Au3's d orbitals hold 9.72 electrons, and dxy + dx²−y² − (dxz + dyz)/2 − dz² is +0.01, with z along the axis of Vzz. These counts move charge from anions to cations, so they compare only between sites with like neighbours, and to about 0.03 electron. A positive imbalance makes Vzz more positive, but uneven p orbitals, which aren't counted, often outweigh it.", "The gradient at Au1, Au2 and Au3 is less sure than the known error says. Those of linear gold(I) were 11 to 38% too small, and those of square-planar gold(III) up to 1.9 mm/s off, most of all where the measured one is near zero.", "At Ag1, Ag2 and Sn, a coarser mesh of k-points may change the gradient by up to a quarter, or by 0.04 × 10²¹ V/m² where it is small."]}, "run_times": {"this_property": ["r²SCAN single point with electric field gradients (10 atoms, 2,048 k-points): 60 s on 4 vCPUs (Intel Xeon).", "r²SCAN single point with electric field gradients on a coarser k-mesh as a check (10 atoms, 972 k-points): 31 s on 4 vCPUs (Intel Xeon).", "r²SCAN single point (10 atoms, 484 k-points): 32 s on 4 vCPUs (AMD EPYC).", "Together these used 8.2 vCPU-minutes."]}}